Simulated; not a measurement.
{"formula": "LiLuPtPb", "space_group": "F-43m", "property": "band gap", "method": {"name": "HSE06, without phonons or spin–orbit coupling, but for the values that name the coupling", "program": "dft", "known_error": "In our tests on nine compounds of Pd, Pt or Ir without moments, none an oxide, fluoride or chloride, HSE06 missed the measured gap by 0.3 eV on average, either way."}, "notes": ["HSE06's band edges were sought on its k-mesh, at points where the ground state's bands lie at or near their edges, and where its own levels pointed to a narrower gap. So a place that symmetry doesn't fix is usually taken from those bands, and is only rough.", "The change that spin–orbit coupling makes to the gap is from HSE06 made self-consistent with it.", "Coordinates of k are in the reciprocal axes of the conventional cell."], "caution": "Some of these results are doubtful; see the notes after them.", "structure": {"cell": {"a": 6.712}, "sites": [["Li", "4a", 0, 0, 0], ["Lu", "4c", 0.25, 0.25, 0.25], ["Pt", "4b", 0.5, 0.5, 0.5], ["Pb", "4d", 0.75, 0.75, 0.75]], "relaxed_in": "r²SCAN", "starting_structure": "a calculated one from the Open Quantum Materials Database"}, "values": {"band_gap_eV": 0.29, "gap_type": "indirect", "valence_top_at": "near k = (0.2, 0.2, 0)", "conduction_bottom_at": "Γ", "least_direct_gap_eV": 0.42, "least_direct_gap_at": "Γ", "band_gap_with_spin_orbit_eV": 0.34, "gap_type_with_spin_orbit": "direct, or nearly so", "least_direct_gap_with_spin_orbit_eV": 0.34}, "ground_state": {"method": "r²SCAN", "program": "dft", "energy_above_hull_meV_per_atom": 52, "band_gap_eV": 0.0, "band_gap_with_spin_orbit_eV": 0.0, "magnetic_order": "none"}, "notes_on_the_results": {"notes": ["At their nearest, the two edges' k-points lie 0.27 Å⁻¹ apart.", "In so narrow a gap the coupling may have inverted the bands, which this calculation doesn't check.", "The remaining notes are on the crystal's structure and ground state.", "The ground state's bands, in r²SCAN, touch or overlap only slightly, and that functional can close a real gap."]}, "run_times": {"this_property": ["HSE06 single point with band energies, 2 runs (4 atoms, 6×6×6 k-mesh): 7 s (bands at 2 k-points) and 13 s (bands at 1 k-point) on 16 vCPUs.", "HSE06+SOC single point with band energies, 4 runs (4 atoms, 6×6×6 k-mesh): from 50 s to 2.5 min (both of those: bands at 2 k-points) on 16 vCPUs, summing to 6.2 min.", "Together these used 1.7 vCPU-hours."]}}